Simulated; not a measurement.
{"formula": "La2NiPt4Sb3", "space_group": "P-4m2", "property": "orbital make-up of the electronic states", "method": {"name": "r²SCAN, with Löwdin's projections of the states", "program": "our DFT code", "known_error": "In our tests on 61 crystals, our DFT code and VASP agreed within 0.05 eV on a centre and 1 point on a share nine times in ten, but another choice of orbitals often changes a share by 10 to 60% of itself, and typically moves a centre by 0.1 eV, or by 0.3 for an early metal's d and 0.7 for a metal's p."}, "notes": ["Our DFT code projects the states on free atoms' orbitals, made orthogonal by Löwdin's method, and our own script averages over energy, so counts and shares are approximate.", "A shell's centre is the mean energy of the middle 80% of its filled states, over all its element's atoms, and its marks are the means around their 10% and 90% points. Its count includes its share of the bonds, so a formally empty shell has one too.", "Energies are from the Fermi level, and states are counted down to −12 eV, or −17 for La 5d, Sb 5s and Sb 5p. A shell may have gaps between its marks, so its centre is a mean and needn't be a level. Weight in a distant band can pull a mark far out, and the centre too.", "Densities of states are of both spins, and are converged to about 5%, except beside narrow peaks and in dips. Those at the Fermi level are averaged over about 0.1 eV, so beside a steep edge they take in its tail.", "The rest of the states lies in shells that aren't named, such as most elements' outer s, or in no orbital, as between the atoms. Most metals' empty p shells aren't projected on, so their neighbours' counts and shares take in part of that weight.", "The d shell of La is wide enough to take in part of the neighbours' states, so its weight in the filled states and at the Fermi level can be too high.", "The f shell of La is empty in the free atom, so its count is mixed in from other states, and its weight in the filled states and at the Fermi level depends much on the projection.", "These states are calculated without spin–orbit coupling, which would split Pt 5d and Sb 5p.", "The remaining notes are on the crystal's structure and ground state.", "r²SCAN can give a metal moments that are too large, or that the real one lacks, and can choose the wrong order."], "caution": "The crystal's structure or ground state is in some doubt; see the notes after the results.", "values": {"filled_shells": {"La 5d": {"electrons_per_atom": 2.2, "centre_eV": -2.63, "lower_mark_eV": -7.6, "upper_mark_eV": -0.3}, "La 4f": {"electrons_per_atom": 0.2, "centre_eV": -1.97, "lower_mark_eV": -5.1, "upper_mark_eV": -0.2}, "Ni 3d": {"electrons_per_atom": 8.8, "centre_eV": -1.61, "lower_mark_eV": -3.6, "upper_mark_eV": -0.6}, "Pt 5d": {"electrons_per_atom": 9.1, "centre_eV": -3.67, "lower_mark_eV": -5.4, "upper_mark_eV": -1.6}, "Sb 5s": {"electrons_per_atom": 1.5, "centre_eV": -10.47, "lower_mark_eV": -11.4, "upper_mark_eV": -4.7}, "Sb 5p": {"electrons_per_atom": 3.4, "centre_eV": -4.18, "lower_mark_eV": -6.4, "upper_mark_eV": -0.9}}, "states_at_the_fermi_level_per_eV_per_atom": 0.49, "mean_states_per_eV_per_atom_in_ranges_from_the_fermi_level": {"−1.5 to 0 eV": 0.84, "−0.3 to 0 eV": 0.59, "0 to 0.3 eV": 0.47, "0 to 1.5 eV": 0.43}, "shares_at_the_fermi_level_percent": {"Pt 5d": 25, "La 5d": 25, "Sb 5p": 19, "Ni 3d": 16, "La 4f": 4, "Sb 5s": 2, "the rest": 10}, "states_at_the_fermi_level_per_eV_per_atom_of_its_element": {"La 5d": 0.6, "La 4f": 0.091, "Ni 3d": 0.8, "Pt 5d": 0.3, "Sb 5s": 0.027, "Sb 5p": 0.32}}, "structure": {"cell": {"a": 4.561, "c": 10.395}, "sites": [["La", "2g", 0, 0.5, 0.2488], ["Ni", "1a", 0, 0, 0], ["Pt", "1c", 0.5, 0.5, 0.5], ["Pt", "1d", 0, 0, 0.5], ["Pt", "2g", 0, 0.5, 0.8833], ["Sb", "1b", 0.5, 0.5, 0], ["Sb", "2g", 0, 0.5, 0.6339]], "relaxed_in": "r²SCAN", "starting_structure": "a calculated one from the Alexandria database"}, "ground_state": {"method": "r²SCAN", "program": "our DFT code", "energy_above_hull_meV_per_atom": 52, "magnetic_order": "ferromagnetic", "kind_of_order_is_decided_in_this_method": false}, "notes_on_the_results": {"notes": ["Within 1.5 eV of the Fermi level the density of states, per eV and atom and averaged over about 0.1 eV, is highest (1.21) at −0.95 eV. It stays above half of that from −2.08 to −0.18 eV, which reaches beyond those 1.5 eV. Within 1.5 eV of the Fermi level it is lowest (0.36) at +0.50 eV.", "The remaining notes are on the crystal's structure and ground state.", "The magnetic order is undecided, since the lowest states are too close to rank with confidence.", "A distortion to a lower symmetry strains the crystal by up to 0.4% and shifts atoms by up to 0.05 Å, which is averaged out in the structure that is given."]}, "run_times": {"this_property": ["Our DFT code, r²SCAN single point with density of states (40 atoms, 72 k-points, 350-point k-mesh for the density of states, spin-polarised): 33 min on 16 vCPUs (AMD EPYC)."]}}